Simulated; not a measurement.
{"formula": "Ag2InAl", "space_group": "P4/mmm", "property": "optical response and colour of a metal", "method": {"name": "r²SCAN", "program": "dft", "known_error": "In our tests on 21 metals, its reflectance near 633 nm missed the measured one by 4 percentage points in the median, but by 19 to 28 in copper, TiN and AuAl₂, and in an earlier test by 38 in VN."}, "notes": ["The spectrum is that of independent particles, without local fields or spin–orbit coupling. The free electrons' damping isn't calculated, but taken as 0.1 eV. The transitions between bands are smeared by 0.1 eV, and their lifetimes, which would smooth peaks and dips, are left out.", "A reflectance is a flat surface's at normal incidence, and the colour is that of its mirror reflection in daylight. They and ε are means over polarisations. The film is free-standing and has that mean ε, and the sunlight is AM1.5G. The sphere is far smaller than the wavelength, and a value for a range is a mean over photon energy. The dip is the lowest clear local minimum from 390 to 750 nm, and its place is only rough.", "r²SCAN puts the filled d bands of Ag too high, so any transitions from them begin too low, in a true metal by some tenths of an eV.", "The lowest plasmon is taken as the first energy at which ε₁ rises through zero with an ε₂ under 2, or under 5 if that zero is sharp. The strongest peak of energy loss can lie far higher. Over 8 eV ε₁ often grazes zero, so the plasmon can be many eV wide, and another zero could have counted. Its energy hasn't been tested against measurement."], "values": {"unscreened_plasma_energy_of_free_electrons_eV": 8.4, "least_unscreened_plasma_energy_over_polarisations_eV": 7.31, "polarisation_of_plasmon_and_onset": "across c", "lowest_plasmon_eV": 10.61, "interband_onset_eV": null, "reflectance_percent": {"450 nm": 69, "550 nm": 78, "633 nm": 79, "650 nm": 80}, "permittivity_at_633_nm": {"ε1": -20, "ε2": 16}, "dip_in_reflectance": {"wavelength_nm": 440, "reflectance_percent": 69}, "interband_ε2": {"0.5 eV": 55, "0.75 eV": 40, "1 eV": 20, "1.25 eV": 33, "1.5 eV": 26, "2 eV": 15, "3 eV": 11, "5 eV": 2.4}, "plasmonic_quality_−ε1/ε2_at_633_nm": 1.2, "colour_CIELAB": {"L*": 90, "a*": 0, "b*": 5, "C*": 5}, "sunlight_absorbed_by_an_opaque_piece_percent": 19, "daylight_through_a_10_nm_film_percent": 23, "width_of_hyperbolic_range_eV": 0.0, "absorption_of_a_small_sphere_in_water_um2_per_um3": {"400 to 700 nm": 12, "700 to 1350 nm": 2.2}, "mean_interband_ε2_from_800_to_2500_nm": 34}, "structure": {"cell": {"a": 2.972, "c": 8.413}, "sites": [["Ag", "2g", 0, 0, 0.2829], ["In", "1c", 0.5, 0.5, 0], ["Al", "1d", 0.5, 0.5, 0.5]], "relaxed_in": "r²SCAN", "starting_structure": "a calculated one from the Alexandria database"}, "ground_state": {"method": "r²SCAN", "program": "dft", "energy_above_hull_meV_per_atom": 74, "magnetic_order": "none"}, "notes_on_the_results": {"notes": ["The free electrons' plasma energy is 8.40 eV (8.9 across c and 7.3 along c). The plasmon is given for light polarised across c, where the crystal conducts best. With the transitions between bands, the lowest plasmon lies at 10.61 eV, where that polarisation's ε₁ rises through zero and ε₂, with the free electrons' part, is 1.3.", "Up to 8 eV, the mean ε₂ of the transitions between bands has a local peak of 34 at 1.3 eV. For light polarised across c, the ε₂ of the transitions between bands is already over 1 at 0.3 eV, the lowest energy that is looked at, so no onset is given. A clear window, in which it stays under 1 just above the plasmon, is looked for only where the plasmon lies under 5 eV.", "At 633 nm, by axis, ε is −24 + 11i across c and −11 + 25i along c. Depending on the polarisation, it reflects 85% across c and 66% along c, a contrast of 19 points.", "Between 0.5 and 5 eV, a small sphere of it in water absorbs with its most prominent peak at 4.84 eV, where its cross-section for each volume is 209 μm² per μm³ and ε is −3.3 + 2.2i for the polarisation that absorbs most. The sphere's plasmon needs ε₁ near −3.5 and a small ε₂."]}, "run_times": {"this_property": ["r²SCAN single point with independent-particle optics (4 atoms, 768 k-points, 192-point k-mesh for the optics, 51 bands, k·p interpolation between the k-points): 47 s on 4 vCPUs (Intel Xeon)."]}}